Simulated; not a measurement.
{"formula": "ZnGa", "space_group": "Cmcm", "property": "optical response and colour of a metal", "method": {"name": "r²SCAN", "program": "dft", "known_error": "In our tests on 21 metals, its reflectance near 633 nm missed the measured one by 4 percentage points in the median, but by 19 to 28 in copper, TiN and AuAl₂, and in an earlier test by 38 in VN."}, "notes": ["The spectrum is that of independent particles, without local fields or spin–orbit coupling. The free electrons' damping isn't calculated, but taken as 0.1 eV. The transitions between bands are smeared by 0.1 eV, and their lifetimes, which would smooth peaks and dips, are left out.", "A reflectance is a flat surface's at normal incidence, and the colour is that of its mirror reflection in daylight. They and ε are means over polarisations. The film is free-standing and has that mean ε, and the sunlight is AM1.5G. The sphere is far smaller than the wavelength, and a value for a range is a mean over photon energy.", "The lowest plasmon is taken as the first energy at which ε₁ rises through zero with an ε₂ under 2, or under 5 if that zero is sharp. The strongest peak of energy loss can lie far higher. Over 8 eV ε₁ often grazes zero, so the plasmon can be many eV wide, and another zero could have counted. Its energy hasn't been tested against measurement."], "caution": "The crystal's structure or ground state is in some doubt; see the notes after the results.", "structure": {"cell": {"a": 2.676, "b": 15.657, "c": 3.054}, "sites": [["Zn", "4c", 0, 0.1931, 0.25], ["Ga", "4c", 0, 0.4278, 0.25]], "relaxed_in": "r²SCAN", "starting_structure": "a calculated one from the Alexandria database"}, "values": {"unscreened_plasma_energy_of_free_electrons_eV": 9.26, "least_unscreened_plasma_energy_over_polarisations_eV": 8.28, "polarisation_of_plasmon_and_onset": "along c", "lowest_plasmon_eV": 13.3, "interband_onset_eV": null, "reflectance_percent": {"450 nm": 85, "550 nm": 85, "633 nm": 83, "650 nm": 83}, "permittivity_at_633_nm": {"ε1": -42, "ε2": 40}, "interband_ε2": {"0.5 eV": 122, "0.75 eV": 79, "1 eV": 57, "1.25 eV": 54, "1.5 eV": 65, "2 eV": 38, "3 eV": 11, "5 eV": 1.7}, "plasmonic_quality_−ε1/ε2_at_633_nm": 1.1, "colour_CIELAB": {"L*": 94, "a*": -1, "b*": -1, "C*": 1}, "sunlight_absorbed_by_an_opaque_piece_percent": 16, "daylight_through_a_10_nm_film_percent": 8, "width_of_hyperbolic_range_eV": 0.0, "absorption_of_a_small_sphere_in_water_um2_per_um3": {"400 to 700 nm": 4.1, "700 to 1350 nm": 1.5}, "mean_interband_ε2_from_800_to_2500_nm": 72}, "ground_state": {"method": "r²SCAN", "program": "dft", "energy_above_hull_meV_per_atom": 50, "magnetic_order": "none"}, "notes_on_the_results": {"notes": ["The free electrons' plasma energy is 9.26 eV (8.5 along a, 8.3 along b and 10.8 along c). The plasmon is given for light polarised along c, where the crystal conducts best. With the transitions between bands, the lowest plasmon lies at 13.30 eV, where that polarisation's ε₁ rises through zero and ε₂, with the free electrons' part, is 0.39.", "Up to 8 eV, the mean ε₂ of the transitions between bands has a local peak of 125 at 0.6 eV. For light polarised along c, the ε₂ of the transitions between bands is already over 1 at 0.3 eV, the lowest energy that is looked at, so no onset is given. A clear window, in which it stays under 1 just above the plasmon, is looked for only where the plasmon lies under 5 eV.", "At 633 nm, depending on the polarisation, it reflects 83% along a, 80% along b and 85% along c, a contrast of 5 points.", "The absorption of a small sphere of it in water has no strong, clear peak between 0.5 and 5 eV, but rises to 35 μm² per μm³ by 5 eV. The sphere's plasmon needs ε₁ near −3.5 and a small ε₂.", "The remaining notes are on the crystal's structure and ground state.", "Learned potentials relaxed some other structures of this formula and put them higher, and DFT didn't calculate them, so one may still be lower."]}, "run_times": {"this_property": ["r²SCAN single point with independent-particle optics (4 atoms, 1,120 k-points, 560-point k-mesh for the optics, 48 bands, k·p interpolation between the k-points): 42 s on 4 vCPUs (AMD EPYC)."]}}